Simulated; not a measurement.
{"formula": "C18H26Cl2N2", "space_group": "P-1", "property": "relaxed structure and formation energy", "method": {"name": "r²SCAN+rVV10", "program": "dft", "known_error": "On molecular and organic crystals with hydrogen in our tests, none with a Hubbard U, it put 14 formation energies 0.1 eV per atom below their measured enthalpies, and made volumes 5% too small, on average. Its competing phases and elements may have used any of our builds. Put on one zero, their energies agreed within 0.13 meV per atom in nine of ten, but about one magnetic run in fifty ended in another state."}, "notes": ["The hull is built from a list of measured and predicted phases of these elements, in the same method. Most of those were relaxed by a learned potential and then loosely by DFT, which in a few left the potential's cell as it was.", "The formation energy leaves out zero-point energy, which matters with so much hydrogen, and in our tests those of compounds rich in N–H bonds lay 0.06 to 0.19 eV per atom below their measured enthalpies.", "The cohesive energy is relative to free atoms, and not to free molecules.", "An organic compound can lie far above the hull and still keep, since its bonds change only over high barriers.", "The groups are judged by their atoms' distances, and leave out bonds to metals.", "A label such as C1 counts that element's sites, in the structure's order.", "The formation energy is relative to graphite, H₂ molecules, N₂ molecules and Cl₂ molecules.", "Our list of phases has no other structure of this formula, so none was compared.", "In a crystal of molecules, the gap in r²SCAN+rVV10 was typically 35 to 45% narrower than by G₀W₀ in our tests."], "structure": {"cell": {"a": 5.808, "b": 6.084, "c": 12.891, "alpha": 88.61, "beta": 79.3, "gamma": 73.87}, "sites": [["C", "2i", 0.0095, 0.0731, 0.0426], ["C", "2i", 0.0657, 0.3581, 0.1938], ["C", "2i", 0.088, 0.7813, 0.7765], ["C", "2i", 0.0813, 0.0387, 0.6278], ["C", "2i", 0.1167, 0.9213, 0.8549], ["C", "2i", 0.1819, 0.6166, 0.5902], ["C", "2i", 0.1911, 0.3456, 0.0915], ["C", "2i", 0.2083, 0.799, 0.6629], ["C", "2i", 0.4811, 0.7752, 0.6547], ["H", "2i", -0.0085, 0.6266, 0.5896], ["H", "2i", 0.1149, 0.9355, 0.3647], ["H", "2i", 0.095, 0.4747, 0.2484], ["H", "2i", 0.1081, 0.1706, 0.6763], ["H", "2i", 0.1596, 0.0596, 0.5456], ["H", "2i", 0.2374, 0.0297, 0.8341], ["H", "2i", 0.2732, 0.4455, 0.6136], ["H", "2i", 0.2747, 0.2083, 0.9444], ["H", "2i", 0.2677, 0.6403, 0.5095], ["H", "2i", 0.3185, 0.4452, 0.0652], ["H", "2i", 0.4404, 0.2058, 0.4278], ["H", "2i", 0.428, 0.3942, 0.3201], ["H", "2i", 0.4851, 0.0948, 0.2978], ["N", "2i", 0.1623, 0.2068, 0.0193], ["Cl", "2i", 0.4795, 0.7295, 0.1677]], "relaxed_in": "r²SCAN+rVV10", "before_relaxation": {"source": "a measured one from the Crystallography Open Database", "space_group": "P-1", "cell": {"a": 5.902, "b": 6.195, "c": 13.076, "alpha": 89.63, "beta": 79.05, "gamma": 75.92}, "sites": [["C", "2i", 0.0083, 0.0725, 0.0431], ["C", "2i", 0.0648, 0.3567, 0.1943], ["C", "2i", 0.0868, 0.7843, 0.7777], ["C", "2i", 0.104, 0.0355, 0.6314], ["C", "2i", 0.1157, 0.9233, 0.8556], ["C", "2i", 0.1739, 0.6275, 0.5916], ["C", "2i", 0.1874, 0.3469, 0.0929], ["C", "2i", 0.2115, 0.8004, 0.6655], ["C", "2i", 0.4802, 0.7668, 0.6597], ["H", "2i", 0.0031, 0.6484, 0.5935], ["H", "2i", 0.069, 0.9407, 0.3604], ["H", "2i", 0.0832, 0.4581, 0.2445], ["H", "2i", 0.1396, 0.1468, 0.6746], ["H", "2i", 0.173, 0.05, 0.5581], ["H", "2i", 0.2225, 0.0166, 0.8387], ["H", "2i", 0.2402, 0.4775, 0.6134], ["H", "2i", 0.253, 0.219, 0.954], ["H", "2i", 0.2543, 0.6459, 0.5204], ["H", "2i", 0.2924, 0.4411, 0.0738], ["H", "2i", 0.4419, 0.2199, 0.4124], ["H", "2i", 0.4534, 0.3815, 0.3166], ["H", "2i", 0.4924, 0.1196, 0.2955], ["N", "2i", 0.1611, 0.2069, 0.0209], ["Cl", "2i", 0.4778, 0.7342, 0.1616]]}}, "values": {"formation_energy_eV_per_atom": -0.169, "energy_above_hull_meV_per_atom": 128, "cohesive_energy_eV_per_atom": 4.58, "band_gap_eV": 2.51, "gap_is_direct": false, "least_direct_gap_eV": 2.54, "density_g_per_cm3": 1.32, "volume_Å3_per_atom": 8.95, "magnetic_order": "none", "covalent_groups_of_non_metals_per_formula_unit": {"C18H26N2": 1}, "dimensions_of_bonding": 0, "is_polar": false, "nearest_neighbours_Å": {"H–N": 1.06, "C–H": 1.08, "C–N": 1.33, "C–C": 1.38, "H–Cl": 1.94}, "neighbours": {"C1": "1 N at 1.35 Å and 2 C at 1.38 and 1.47 Å", "C2 and C5": "1 H at 1.08 to 1.09 Å and 2 C at 1.38 to 1.40 Å (C–C–C 120 to 121°)", "C3": "3 C (1 at 1.39, 1 at 1.40 and 1 at 1.52 Å)", "C4, C6 and C9": "3 H at 1.09 Å and 1 C at 1.53 to 1.54 Å", "C7": "1 H at 1.08 Å, 1 N at 1.33 Å and 1 C at 1.38 Å (N–C–C 121°)", "C8": "4 C (1 at 1.52, 2 at 1.53 and 1 at 1.54 Å)", "H1, H2, H3, H4, H5, H6, H7, H9, H10, H11, H12 and H13": "1 C at 1.08 to 1.09 Å", "H8": "1 N at 1.06 Å, facing 1 Cl at 1.94 Å (N–H···Cl 162°)", "N": "1 H at 1.06 Å and 2 C at 1.33 and 1.35 Å (C–N–C 122°)", "Cl": "1 H at 1.94 Å"}, "lowest_mixture_of_other_formulas": [{"formula": "CH4", "space_group": "I-43m", "share_of_atoms": 0.469, "formation_energy_eV_per_atom": -0.258, "structure_is_from": "the Materials Project"}, {"formula": "C", "share_of_atoms": 0.281}, {"formula": "NH4Cl", "space_group": "P-43m", "share_of_atoms": 0.25, "formation_energy_eV_per_atom": -0.706, "structure_is_from": "the Materials Project"}], "energy_above_that_mixture_meV_per_atom": 128}, "measured": ["Measured at 150 K: a = 5.902 Å, b = 6.195 Å, c = 13.076 Å, α = 89.63°, β = 79.05° and γ = 75.92° (Amarante et al., Acta Crystallographica E, 2011; COD 2231003). The relaxed volume is 5.5% smaller. In the measured cell, the relaxed fractional coordinates put every atom but H within 0.15 Å of its measured place, and every H within 0.29 Å. A measured place of H is often rough, above all where it was found with X-rays, which hardly see H and put it too near the atom that it is bonded to.", "Measured: volume 9.48 Å³/atom (150 K, diffraction)."], "notes_on_the_results": {"notes": ["DFT reaches this structure both by itself and after a learned potential has taken the relaxation's first steps. No distortion of lower symmetry was looked for, except any that an order of spins or orbitals brings, so the crystal may be unstable against one.", "Its volume ends 6% smaller than in the measured structure from which it began. The calculation leaves out thermal and zero-point expansion.", "The strongest bonds, judged by their lengths, form separate C₁₈H₂₆N₂ groups and single Cl atoms, and the shortest contact between those is H–Cl at 1.94 Å. Between atoms other than H it is N–Cl at 2.97 Å.", "No moments survive from a start with parallel spins.", "The band gap is indirect, from the zone-boundary point k = (0.5, 0.5, 0.5) to Γ. The least direct gap lies at Γ. Here k is in the reciprocal axes of the conventional cell."]}, "run_times": {"relaxation_and_ground_state": ["The learned potential PET-MAD, first guess at the structure, which DFT may not use (48 atoms): 28 s on 4 vCPUs (AMD EPYC).", "r²SCAN+rVV10 single point, 2 runs (48 atoms, 24 k-points, spin-polarised): 5 to 18 s each on 16 vCPUs.", "r²SCAN+rVV10 relaxation, 5 runs (48 atoms): from 5 s (24 k-points, 2 steps) to 40 s (24 k-points, 13 steps) on 16 vCPUs, summing to 71 s.", "r²SCAN+rVV10 single point with band energies, 2 runs (48 atoms, 24 k-points): 12 s (bands at 108 k-points) and 37 s (bands at 59 k-points) on 16 vCPUs.", "Together these used 40 vCPU-minutes."]}}